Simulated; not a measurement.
{"material": "amorphous SiO₂/largely crystalline HfO₂ with an oxide layer of 75% P and 25% Ge", "family": "dipole layers between amorphous silica and largely crystalline hafnia", "design": {"dopant": "P", "codopant": "Ge", "share": 25}, "added_cations_1e14_per_cm2": {"Ge": 1.81, "P": 5.44}, "method": "Learned potentials made this structure. NEP89 quenched the two films, and PET-MAD relaxed them, and then, with every mass set to 25 u, melted the middle of the stack at 5000 K, held it at 3200 K for 4.5 ps, cooled it to 1400 K in 9 ps and then to 100 K, and relaxed it. r²SCAN at 500 eV (PAW, Γ point, dipole correction) then relaxed it for up to 12 steps, towards 0.12 eV/Å. Atoms tagged 0 stayed where the potentials put them, and those tagged 2 moved as one body. The undoped stacks' and crystalline oxides' values were calculated beforehand in the DFT code, with the same PAW files. A threshold shift is the vacuum step of a blank, which is the same stack with a layer of HfO₂, less this stack's. In trials with P alone, no chain of bonds joined the silica to the hafnia in 3 of 16 cells. The shift of such a cell is that of two separate faces with the oxide between them, and not of a bonded gate stack.", "check_against_measurements": "This method missed its check: for six elements, differences between mean shifts were 0.32 V off, where 0.25 was allowed and predicting no change gives 0.44. That supports a large change's direction, and not its size. The other quantities are unchecked. No measured shift was compared for Ge. No measured shift was compared for P.", "limits": "There is no silicon channel, gate metal or fixed charge, and the layer was put at the interface by hand. The potentials have no explicit long-range electrostatics. PET-MAD's energies favour large dipoles more than r²SCAN's do, so it probably exaggerates differences between layers. The slab's free faces can set its gap. The melt's height is fixed by an assumed volume for each oxide, which the added thickness mostly repeats.", "note": "This is one small glass. Its step scatters from glass to glass by 0.6 to 1.2 V, depending on the layer, so only the mean of many is a prediction. A state's shares are as the DFT code divides it among the atoms, and another division would give other shares.", "zero_of_the_shifts": "The blank only adds HfO₂ to HfO₂, which should shift nothing, yet its vacuum step lies 0.26 ± 0.05 V from that of the stack with no layer, for an unknown cause. So the zero of these shifts is unsure by about that much, and those from the blank were mostly more negative than the measured ones. This layer's mean shift is negative from the blank and positive from the stack with no layer, so the calculation doesn't show which way it moves a threshold.", "threshold_shift_of_all_cells_V": {"mean": -0.185, "standard_error": 0.107, "cells": 119, "mean_from_the_stack_with_no_layer": 0.08}, "r2SCAN": {"vacuum_step_hafnia_less_silica_eV": -2.247, "slab_gap_eV": 3.511, "highest_filled_state_shares": {"O": 0.93, "Si": 0.0, "Hf": 0.02, "P": 0.05, "Ge": 0.0}, "lowest_empty_state_shares": {"O": 0.41, "Si": 0.0, "Hf": 0.58, "P": 0.0, "Ge": 0.0}, "threshold_shift_V": 0.864, "largest_force_left_eV_per_angstrom": 0.295, "dopants": {"Ge": {"effective_coordination_number": 3.97, "oxygen_bond_angstrom": 1.754, "share_of_its_oxygens_on_Si": 0.38, "share_of_its_oxygens_on_Hf": 0.25}, "P": {"effective_coordination_number": 3.85, "oxygen_bond_angstrom": 1.535, "share_of_its_oxygens_on_Si": 0.05, "share_of_its_oxygens_on_Hf": 0.59}}, "Si_O_Si_bridges": 46, "oxygens_on_one_Si": 4, "O_O_bonds": 0}, "structure_from_the_learned_potentials": {"cell_angstrom": [10.5, 10.5, 30.0], "elements": "O O O O O O O O Si O Si O O O Si O Si O O Si O Si O O Si Si Si O O O Si O O O Si O Si O O O Si O O O O O O O O Si Si Si Si O Si O O O O Si O O Si O Si O Si O O O Si Si Hf O O Hf Hf O O O O Hf O O O O O Hf O Hf O O O O Hf O O Hf O Hf O Hf O O O O O O Hf O O O O Hf Hf Hf O Hf O O Hf O O O Hf O Hf O O O Hf Hf O O Hf O Hf O O O Hf O Hf O O P O O O P O O O O Ge O P O P Ge O O O O P P O O O O O", "tags": "001010101101101100101000000111100101010101101000101000101111001110101011212122221212212111121121211212122211222212112122112122122122112111121211111111111111111111111111111", "positions_angstrom": [[5.346, 7.885, 5.459], [6.791, 5.822, 5.86], [7.303, 10.093, 10.316], [0.037, 2.566, 6.675], [6.484, 6.104, 12.082], [3.437, 4.273, 8.094], [9.001, 5.587, 12.427], [1.665, 0.792, 5.707], [3.684, 8.816, 11.139], [7.05, 2.114, 10.184], [1.586, 2.216, 6.469], [7.561, 4.884, 10.129], [0.123, 8.003, 13.053], [2.336, 8.826, 7.206], [7.79, 0.861, 9.443], [1.872, 3.458, 10.073], [7.77, 0.373, 6.308], [4.191, 5.452, 5.836], [7.312, 3.582, 12.37], [1.474, 7.513, 7.682], [5.012, 2.391, 11.95], [8.383, 5.905, 6.129], [7.542, 0.557, 7.904], [5.347, 9.317, 7.656], [9.937, 8.491, 5.919], [5.214, 8.133, 8.77], [2.143, 9.734, 5.844], [1.042, 5.844, 11.514], [4.7, 7.954, 12.035], [3.845, 8.43, 9.569], [10.089, 0.713, 11.101], [5.153, 6.782, 7.855], [8.458, 3.424, 7.995], [2.528, 1.667, 11.841], [2.932, 2.97, 8.909], [0.804, 10.167, 11.046], [5.375, 6.476, 6.258], [7.2, 8.605, 12.384], [8.534, 5.994, 7.754], [2.254, 8.36, 11.662], [9.028, 3.075, 6.497], [6.946, 0.902, 12.548], [10.015, 5.164, 9.505], [8.937, 9.77, 6.009], [10.218, 7.794, 10.551], [9.098, 7.178, 5.383], [3.725, 9.862, 5.403], [1.899, 6.135, 6.902], [9.4, 0.947, 9.657], [8.52, 4.809, 8.865], [6.192, 7.6, 11.584], [2.922, 4.879, 6.663], [5.168, 9.394, 6.027], [10.449, 7.977, 7.374], [7.605, 10.08, 11.921], [0.84, 8.941, 5.14], [6.292, 7.759, 9.944], [0.005, 2.2, 11.561], [9.174, 10.392, 12.157], [1.481, 2.835, 11.527], [6.382, 10.398, 5.594], [2.355, 1.893, 7.856], [0.669, 8.641, 11.612], [4.036, 2.063, 9.66], [6.605, 2.268, 11.771], [8.192, 1.866, 5.8], [3.964, 1.448, 11.17], [2.261, 3.598, 5.872], [1.598, 6.938, 9.173], [8.988, 4.465, 5.645], [0.412, 6.364, 10.111], [7.643, 5.04, 11.767], [3.905, 2.411, 24.434], [6.969, 7.706, 21.24], [2.616, 4.164, 24.805], [0.598, 7.52, 19.047], [1.239, 4.163, 23.335], [0.117, 9.414, 23.038], [7.897, 5.906, 22.844], [7.891, 9.408, 22.843], [5.785, 4.539, 17.518], [3.901, 9.411, 24.435], [9.161, 0.703, 20.476], [5.37, 5.912, 23.037], [5.056, 7.661, 24.856], [1.83, 8.099, 17.43], [2.643, 9.412, 22.852], [4.306, 4.488, 18.773], [10.322, 2.972, 19.341], [7.368, 5.79, 20.755], [5.496, 1.174, 17.354], [7.861, 7.66, 24.796], [4.106, 0.614, 21.008], [3.722, 4.31, 20.829], [1.238, 7.664, 23.336], [3.96, 9.777, 18.749], [2.61, 0.662, 24.806], [2.828, 9.537, 20.719], [4.693, 2.582, 19.461], [3.907, 5.911, 24.433], [2.295, 1.528, 19.017], [6.49, 4.163, 23.33], [4.314, 8.117, 20.625], [10.302, 7.664, 24.86], [5.057, 4.162, 24.857], [2.613, 7.664, 24.808], [0.353, 0.35, 17.533], [0.524, 5.354, 14.348], [9.15, 9.411, 24.427], [2.647, 5.915, 22.851], [0.119, 2.414, 23.038], [5.366, 9.414, 23.04], [1.231, 3.871, 21.165], [9.152, 2.412, 24.428], [5.364, 0.692, 19.325], [0.382, 0.926, 19.379], [5.053, 0.663, 24.859], [3.041, 2.333, 20.753], [7.86, 0.664, 24.792], [10.3, 0.662, 24.856], [8.031, 9.419, 20.66], [6.725, 0.855, 21.02], [7.863, 4.165, 24.805], [5.527, 6.061, 19.756], [6.483, 0.663, 23.327], [7.894, 2.42, 22.844], [2.272, 10.362, 17.414], [0.122, 5.914, 23.043], [10.304, 4.161, 24.858], [1.482, 0.748, 21.264], [1.236, 0.663, 23.334], [9.151, 5.91, 24.43], [9.489, 8.322, 19.978], [6.665, 4.002, 21.236], [6.486, 7.663, 23.326], [1.713, 7.594, 21.07], [3.416, 6.325, 20.912], [7.619, 2.762, 18.741], [2.425, 3.828, 15.053], [2.645, 2.409, 22.853], [5.351, 7.907, 18.727], [5.367, 2.414, 23.039], [8.028, 2.454, 20.659], [9.22, 4.282, 21.038], [4.303, 7.574, 17.109], [0.051, 4.211, 20.227], [0.089, 2.85, 14.71], [5.722, 0.626, 14.883], [7.032, 2.564, 15.952], [1.028, 3.865, 14.266], [3.033, 3.72, 17.401], [4.591, 2.808, 15.624], [3.064, 9.336, 15.852], [4.191, 10.363, 11.234], [0.044, 6.253, 12.909], [1.589, 3.811, 12.808], [3.111, 2.916, 16.122], [0.349, 5.509, 19.528], [2.966, 7.841, 16.294], [7.256, 3.702, 17.285], [6.627, 9.485, 19.175], [9.669, 7.059, 17.535], [1.356, 9.499, 19.361], [2.972, 6.092, 19.043], [8.329, 6.354, 17.67], [5.735, 1.647, 15.907], [2.664, 6.806, 15.315], [7.102, 7.252, 17.596], [8.283, 5.668, 19.059], [2.542, 1.533, 16.21], [8.304, 5.073, 16.735]]}, "structure_after_r2SCAN": {"cell_angstrom": [10.5, 10.5, 30.0], "elements": "O O O O O O O O Si O Si O O O Si O Si O O Si O Si O O Si Si Si O O O Si O O O Si O Si O O O Si O O O O O O O O Si Si Si Si O Si O O O O Si O O Si O Si O Si O O O Si Si Hf O O Hf Hf O O O O Hf O O O O O Hf O Hf O O O O Hf O O Hf O Hf O Hf O O O O O O Hf O O O O Hf Hf Hf O Hf O O Hf O O O Hf O Hf O O O Hf Hf O O Hf O Hf O O O Hf O Hf O O P O O O P O O O O Ge O P O P Ge O O O O P P O O O O O", "tags": "001010101101101100101000000111100101010101101000101000101111001110101011212122221212212111121121211212122211222212112122112122122122112111121211111111111111111111111111111", "positions_angstrom": [[5.346, 7.885, 5.459], [6.791, 5.822, 5.86], [7.363, 10.077, 10.317], [0.037, 2.566, 6.675], [6.416, 6.079, 12.058], [3.437, 4.273, 8.094], [8.916, 5.606, 12.436], [1.665, 0.792, 5.707], [3.668, 8.841, 11.126], [6.934, 2.067, 10.218], [1.586, 2.216, 6.469], [7.556, 4.862, 10.128], [0.034, 8.076, 12.984], [2.336, 8.826, 7.206], [7.763, 0.885, 9.452], [1.889, 3.473, 10.099], [7.77, 0.373, 6.308], [4.191, 5.452, 5.836], [7.287, 3.544, 12.374], [1.474, 7.513, 7.682], [4.934, 2.434, 11.977], [8.383, 5.905, 6.129], [7.542, 0.557, 7.904], [5.347, 9.317, 7.656], [9.937, 8.491, 5.919], [5.214, 8.133, 8.77], [2.143, 9.734, 5.844], [0.974, 5.864, 11.514], [4.677, 7.972, 12.03], [3.844, 8.439, 9.566], [10.028, 0.849, 11.177], [5.153, 6.782, 7.855], [8.458, 3.424, 7.995], [2.488, 1.671, 11.855], [2.932, 2.97, 8.909], [0.675, 10.231, 11.057], [5.375, 6.476, 6.258], [7.201, 8.592, 12.374], [8.534, 5.994, 7.754], [2.21, 8.43, 11.62], [9.028, 3.075, 6.497], [6.736, 0.821, 12.561], [10.012, 5.167, 9.497], [8.937, 9.77, 6.009], [10.201, 7.823, 10.491], [9.098, 7.178, 5.383], [3.725, 9.862, 5.403], [1.899, 6.135, 6.902], [9.35, 1.115, 9.73], [8.52, 4.809, 8.865], [6.171, 7.594, 11.582], [2.922, 4.879, 6.663], [5.168, 9.394, 6.027], [10.449, 7.977, 7.374], [7.56, 10.094, 11.934], [0.84, 8.941, 5.14], [6.288, 7.769, 9.95], [0.02, 2.307, 11.676], [9.068, 10.588, 12.235], [1.512, 2.906, 11.586], [6.382, 10.398, 5.594], [2.355, 1.893, 7.856], [0.622, 8.696, 11.559], [4.022, 2.059, 9.668], [6.517, 2.241, 11.814], [8.192, 1.866, 5.8], [3.925, 1.464, 11.18], [2.261, 3.598, 5.872], [1.606, 6.934, 9.174], [8.988, 4.465, 5.645], [0.396, 6.38, 10.085], [7.58, 5.01, 11.762], [3.787, 3.924, 24.863], [6.801, 9.211, 21.657], [2.498, 5.677, 25.233], [0.514, 8.937, 19.53], [1.122, 5.676, 23.763], [-0.001, 10.926, 23.467], [7.779, 7.419, 23.272], [7.774, 10.921, 23.272], [5.644, 6.025, 17.913], [3.784, 10.924, 24.864], [9.059, 2.164, 20.812], [5.252, 7.425, 23.465], [4.938, 9.174, 25.284], [1.68, 9.413, 17.856], [2.526, 10.924, 23.28], [4.054, 5.956, 19.021], [9.938, 4.448, 19.972], [7.144, 7.282, 21.192], [5.736, 2.467, 17.669], [7.744, 9.173, 25.225], [4.009, 2.14, 21.314], [3.643, 5.797, 21.18], [1.121, 9.177, 23.765], [3.892, 11.338, 19.064], [2.493, 2.174, 25.235], [2.75, 11.056, 21.147], [4.467, 4.058, 19.649], [3.789, 7.424, 24.861], [1.894, 3.631, 19.583], [6.373, 5.676, 23.758], [4.162, 9.6, 20.973], [10.184, 9.177, 25.288], [4.94, 5.675, 25.286], [2.496, 9.177, 25.236], [0.412, 1.887, 17.908], [0.51, 5.513, 14.292], [9.032, 10.924, 24.856], [2.529, 7.428, 23.28], [0.002, 3.926, 23.467], [5.248, 10.926, 23.468], [1.069, 5.436, 21.631], [9.034, 3.925, 24.857], [5.345, 2.253, 19.663], [0.332, 2.456, 19.766], [4.935, 2.175, 25.288], [2.941, 3.884, 21.18], [7.742, 2.177, 25.221], [10.182, 2.175, 25.285], [7.942, 10.92, 21.089], [6.632, 2.376, 21.45], [7.745, 5.678, 25.234], [5.302, 7.548, 20.138], [6.365, 2.176, 23.756], [7.776, 3.933, 23.273], [2.196, 11.556, 17.705], [0.005, 7.427, 23.472], [10.187, 5.674, 25.287], [1.386, 2.201, 21.666], [1.119, 2.176, 23.763], [9.034, 7.423, 24.859], [9.419, 9.81, 20.457], [6.514, 5.489, 21.684], [6.368, 9.176, 23.755], [1.579, 9.103, 21.51], [3.271, 7.78, 21.291], [7.339, 4.221, 19.244], [2.615, 4.509, 15.056], [2.527, 3.922, 23.281], [5.282, 9.42, 19.146], [5.25, 3.926, 23.467], [7.976, 3.96, 21.103], [9.054, 5.859, 21.62], [4.128, 8.852, 17.648], [-0.167, 5.723, 20.755], [0.522, 3.034, 14.962], [6.223, 2.079, 15.161], [7.225, 4.054, 16.439], [1.234, 4.122, 14.322], [3.064, 5.192, 17.399], [4.82, 4.078, 15.968], [2.914, 10.436, 16.151], [4.172, 10.381, 11.239], [-0.064, 6.329, 12.85], [1.746, 3.898, 12.862], [3.32, 4.112, 16.385], [0.11, 6.963, 19.963], [2.822, 9.004, 16.755], [7.133, 5.195, 17.772], [6.54, 10.982, 19.624], [9.541, 8.541, 18.033], [1.349, 11.011, 19.713], [2.624, 7.492, 19.501], [8.209, 7.834, 18.145], [6.038, 3.007, 16.26], [2.515, 7.837, 15.943], [6.989, 8.74, 18.048], [8.098, 7.135, 19.528], [2.913, 2.742, 16.847], [8.198, 6.554, 17.222]]}, "run_times": ["melt and quench of 2 cells with the learned potential PET-MAD, 64 runs (171 atoms): 2,592 to 8,457 s each on 4 vCPUs (AMD EPYC, Intel Xeon).", "r²SCAN relaxation, 127 runs (171 atoms): 116 to 1,870 s each on 16 vCPUs (AMD EPYC, Intel Xeon).", "HSE06 single point, 4 runs (171 atoms): 499 to 594 s each on 16 vCPUs (AMD EPYC)."]}